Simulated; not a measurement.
{"formula": "Hf3Ti2Zn3", "space_group": "Immm", "property": "orbital make-up of the electronic states", "method": {"name": "r²SCAN, with Löwdin's projections of the states", "program": "our DFT code", "known_error": "In our tests on 61 crystals, our DFT code and VASP agreed within 0.05 eV on a centre and 1 point on a share nine times in ten, but another choice of orbitals often changes a share by 10 to 60% of itself, and typically moves a centre by 0.1 eV, or by 0.3 for an early metal's d and 0.7 for a metal's p."}, "notes": ["Our DFT code projects the states on free atoms' orbitals, made orthogonal by Löwdin's method, and our own script averages over energy, so counts and shares are approximate.", "A shell's centre is the mean energy of the middle 80% of its filled states, over all its element's atoms, and its marks are the means around their 10% and 90% points. Its count includes its share of the bonds, so a formally empty shell has one too.", "In our tests against measurement (in arXiv:1505.05245 and arXiv:2007.11150), r²SCAN put the d states of Zn and Cd 1.6 to 3.2 eV too high.", "Energies are from the Fermi level, and states are counted down to −17 eV. A shell may have gaps between its marks, so its centre is a mean and needn't be a level. Weight in a distant band can pull a mark far out, and the centre too.", "Densities of states are of both spins, and are converged to about 5%, except beside narrow peaks and in dips. Those at the Fermi level are averaged over about 0.1 eV, so beside a steep edge they take in its tail.", "The rest of the states lies in shells that aren't named, such as most elements' outer s, or in no orbital, as between the atoms. Most metals' empty p shells aren't projected on, so their neighbours' counts and shares take in part of that weight.", "These states are calculated without spin–orbit coupling, which would split Hf 5d.", "The remaining notes are on the crystal's structure and ground state.", "r²SCAN can give a metal moments that are too large, or that the real one lacks, and can choose the wrong order."], "caution": "The crystal's structure or ground state is in some doubt; see the notes after the results.", "values": {"filled_shells": {"Hf 5d": {"electrons_per_atom": 3.5, "centre_eV": -1.77, "lower_mark_eV": -5.1, "upper_mark_eV": -0.3}, "Ti 3d": {"electrons_per_atom": 2.9, "centre_eV": -1.23, "lower_mark_eV": -3.0, "upper_mark_eV": -0.3}, "Zn 3d": {"electrons_per_atom": 9.9, "centre_eV": -7.29, "lower_mark_eV": -7.5, "upper_mark_eV": -7.1}}, "states_at_the_fermi_level_per_eV_per_atom": 0.51, "mean_states_per_eV_per_atom_in_ranges_from_the_fermi_level": {"−1.5 to 0 eV": 0.93, "−0.3 to 0 eV": 0.73, "0 to 0.3 eV": 0.48, "0 to 1.5 eV": 0.77}, "shares_at_the_fermi_level_percent": {"Hf 5d": 48, "Ti 3d": 30, "Zn 3d": 1, "the rest": 21}, "states_at_the_fermi_level_per_eV_per_atom_of_its_element": {"Hf 5d": 0.65, "Ti 3d": 0.62, "Zn 3d": 0.012}}, "structure": {"cell": {"a": 3.287, "b": 4.586, "c": 18.828}, "sites": [["Hf", "2a", 0, 0, 0], ["Hf", "4j", 0.5, 0, 0.3747], ["Ti", "4i", 0, 0, 0.2427], ["Zn", "2c", 0.5, 0.5, 0], ["Zn", "4j", 0.5, 0, 0.1266]], "relaxed_in": "r²SCAN", "starting_structure": "a calculated one from the Alexandria database"}, "ground_state": {"method": "r²SCAN", "program": "our DFT code", "energy_above_hull_meV_per_atom": 42, "magnetic_order": "ferromagnetic", "kind_of_order_is_decided_in_this_method": false}, "notes_on_the_results": {"notes": ["Within 1.5 eV of the Fermi level the density of states, per eV and atom and averaged over about 0.1 eV, is highest (1.41) at −0.55 eV. It stays above half of that from −1.28 to −0.12 eV. Within 1.5 eV of the Fermi level it is lowest (0.47) at +0.10 eV.", "The remaining notes are on the crystal's structure and ground state.", "The magnetic order is undecided, since the lowest states are too close to rank with confidence."]}, "run_times": {"this_property": ["Our DFT code, r²SCAN single point with density of states (8 atoms, 11×11×11 k-mesh, 20×20×20 k-mesh for the density of states, spin-polarised): 2.8 min on 16 vCPUs (AMD EPYC)."]}}